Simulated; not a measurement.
{"formula": "Mg4NiPt5", "space_group": "P4/mmm", "property": "relaxed structure and formation energy", "method": {"name": "r²SCAN", "program": "our DFT code", "known_error": "On magnetic metals in our tests, it missed measured formation enthalpies by 0.08 eV per atom and volumes by 2% on average. Its competing phases and elements may have used any of our builds. Put on one zero, their energies agreed within 0.13 meV per atom in nine of ten, but about one magnetic run in fifty ended in another state."}, "notes": ["A learned potential took the relaxation's first steps, and DFT finished it. No distortion of lower symmetry was looked for, except any that an order of spins or orbitals brings, so the crystal may be unstable against one.", "The values with spin–orbit coupling rest on a further run, with no atom moved and the spins started along c. All the others leave it out. In our tests on six compounds, our DFT code and VASP differed by 0.01 eV per atom on average in the coupling's effect on the formation energy.", "The hull is built from a list of measured and predicted phases of these elements, in the same method. Most of those were relaxed by a learned potential and then loosely by DFT, which in a few left the potential's cell as it was.", "In our tests the cohesive energies of 22 transition metals missed by 0.4 eV per atom on average, and a compound carries its elements' errors in proportion.", "The states at the Fermi level are averaged over about 0.1 eV.", "A label such as Mg1 counts that element's sites, in the structure's order.", "The formation energy is relative to hcp Mg, ferromagnetic fcc Ni and fcc Pt.", "Our list of phases has no other structure of this formula, so none was compared.", "r²SCAN can give a metal moments that are too large, or that the real one lacks, and can choose the wrong order."], "caution": "Some of these results are doubtful; see the notes after them.", "values": {"formation_energy_eV_per_atom": -0.73, "energy_above_hull_meV_per_atom": 34, "cohesive_energy_eV_per_atom": 4.72, "band_gap_eV": 0.0, "states_at_fermi_level_per_eV_per_atom": 0.45, "unenhanced_sommerfeld_coefficient_mJ_per_K2_per_mol_of_atoms": 1.06, "density_g_per_cm3": 12.53, "volume_Å3_per_atom": 14.99, "magnetic_order": "ferromagnetic", "kind_of_order_is_decided_in_this_method": false, "net_moment_μB_per_formula_unit": 1.34, "formation_energy_with_spin_orbit_eV_per_atom": -0.697, "band_gap_with_spin_orbit_eV": 0.0, "states_at_fermi_level_with_spin_orbit_per_eV_per_atom": 0.44, "dimensions_of_bonding": 3, "is_polar": false, "nearest_neighbours_Å": {"Ni–Pt": 2.6, "Mg–Pt": 2.73}, "neighbours": {"Mg1": "8 Pt (4 at 2.74 and 4 at 2.75 Å) and 4 Mg at 2.92 Å [cuboctahedron]", "Mg2": "8 Pt (4 at 2.73 and 4 at 2.74 Å) and 4 Mg at 2.92 Å [cuboctahedron]", "Ni": "8 Pt at 2.60 Å and 4 Ni at 2.92 Å [distorted cuboctahedron]", "Pt1": "8 Mg at 2.74 Å and 4 Pt at 2.92 Å [cuboctahedron]", "Pt2": "4 Ni at 2.60 Å, 4 Mg at 2.75 Å and 4 Pt at 2.92 Å", "Pt3": "8 Mg (4 at 2.73 and 4 at 2.74 Å) and 4 Pt at 2.92 Å [cuboctahedron]"}, "shortest_distances_of_other_pairs_Å": {"Mg–Ni": 3.39}, "lowest_mixture_of_other_formulas": [{"formula": "MgPt", "space_group": "P4/mmm", "share_of_atoms": 0.733, "formation_energy_eV_per_atom": -0.912, "structure_is_by_analogy": true}, {"formula": "MgPt3", "space_group": "Pm-3m", "share_of_atoms": 0.133, "formation_energy_eV_per_atom": -0.625, "structure_is_from": "the Materials Project"}, {"formula": "Ni3Pt", "space_group": "Pm-3m", "share_of_atoms": 0.133, "formation_energy_eV_per_atom": -0.09, "structure_is_from": "the Materials Project"}], "energy_above_that_mixture_meV_per_atom": 34}, "structure": {"cell": {"a": 2.925, "c": 17.526}, "sites": [["Mg", "2g", 0, 0, 0.1933], ["Mg", "2g", 0, 0, 0.3979], ["Ni", "1a", 0, 0, 0], ["Pt", "1d", 0.5, 0.5, 0.5], ["Pt", "2h", 0.5, 0.5, 0.0897], ["Pt", "2h", 0.5, 0.5, 0.2962]], "relaxed_in": "r²SCAN", "before_relaxation": {"source": "a calculated one from the Alexandria database", "space_group": "P4/mmm", "cell": {"a": 2.93, "c": 17.95}, "sites": [["Mg", "2g", 0, 0, 0.1925], ["Mg", "2g", 0, 0, 0.3977], ["Ni", "1a", 0, 0, 0], ["Pt", "1d", 0.5, 0.5, 0.5], ["Pt", "2h", 0.5, 0.5, 0.0907], ["Pt", "2h", 0.5, 0.5, 0.296]]}}, "notes_on_the_results": {"notes": ["The magnetic order is undecided, since the lowest states are too close to rank with confidence."]}, "run_times": {"relaxation_and_ground_state": ["The learned potential PET-OMat, first guess at the structure, which DFT may not use (10 atoms): 11 s on 4 vCPUs (AMD EPYC).", "Our DFT code, r²SCAN single point (10 atoms, 64 k-points, spin-polarised): 23 s on 4 vCPUs (AMD EPYC).", "Our DFT code, r²SCAN single point, 2 runs (20 atoms, spin-polarised, light settings): 16 s (200 k-points) and 19 s (196 k-points) on 16 vCPUs (AMD EPYC).", "Our DFT code, r²SCAN relaxation, 5 runs (spin-polarised): from 18 s (10 atoms, 324 k-points, 6 steps) to 3.0 min (40 atoms, 288 k-points, 4 steps) on 16 vCPUs (AMD EPYC), summing to 6.8 min.", "Our DFT code, r²SCAN single point, 6 runs (10 atoms): from 18 s (507 k-points, light settings) to 45 s (512 k-points, spin-polarised, light settings) on 4 vCPUs (AMD EPYC), summing to 3.0 min.", "Our DFT code, r²SCAN single point, 10 runs (spin-polarised): from 15 s (20 atoms, 196 k-points, light settings) to 2.6 min (40 atoms, 288 k-points) on 16 vCPUs (AMD EPYC), summing to 9.1 min.", "Our DFT code, r²SCAN single point with band energies (10 atoms, 1,152 k-points, bands at 169 k-points, spin-polarised): 26 s on 16 vCPUs (AMD EPYC).", "Our DFT code, r²SCAN single point with density of states (10 atoms, 162 k-points, 1,296-point k-mesh for the density of states, spin-polarised): 12 s on 16 vCPUs (AMD EPYC).", "Our DFT code, r²SCAN+SOC single point with density of states (10 atoms, 162 k-points, 1,296-point k-mesh for the density of states): 36 s on 16 vCPUs (AMD EPYC).", "Together these used 4.9 vCPU-hours."]}}